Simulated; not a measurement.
{"formula": "Sr2ScAlTe5", "space_group": "Cmc2_1", "property": "Bader charges", "method": {"name": "r²SCAN+rVV10, with Bader's analysis of the density", "program": "our DFT code", "known_error": "In our tests on over 100 crystals, our DFT code's and VASP's mean charges of an element differed by 0.01 e in the median, and by about 0.3 e at most, in perchlorates, where our DFT code's match a calculation with all the electrons."}, "notes": ["Sites are numbered by element in the order of the structure's list, and are given only where an element's atoms differ by 0.05 e or more.", "A Bader charge is not an oxidation state: in a salt it's usually smaller, and in an alloy it also counts how the atoms share the space.", "Our own script averages the atoms' charges, and gives any maximum of the density on a bond between two like atoms of a non-metal or metalloid to those atoms.", "The values leave out spin–orbit coupling.", "The remaining notes are on the crystal's structure and ground state.", "The gap in r²SCAN+rVV10 is typically 20 to 30% too narrow, by our tests.", "With spin–orbit coupling a gap in r²SCAN+rVV10 is usually too narrow, so it needn't be nearer the real one than the gap without."], "values": {"mean_charges_e": {"Sr": 1.5, "Sc": 1.71, "Al": 1.99, "Te": -1.34}, "charges_of_unlike_sites_e": {"Te1": -1.34, "Te2": -1.26, "Te3": -1.36, "Te4": -1.32, "Te5": -1.4}, "mean_basin_volumes_Å3": {"Sr": 20.5, "Sc": 12.1, "Al": 8.2, "Te": 45.2}}, "structure": {"cell": {"a": 4.298, "b": 19.541, "c": 13.684}, "sites": [["Sr", "4a", 0, 0.1199, 0], ["Sr", "4a", 0, 0.127, 0.3622], ["Sc", "4a", 0, 0.2069, 0.6571], ["Al", "4a", 0, 0.4366, 0.2521], ["Te", "4a", 0, 0.0487, 0.6401], ["Te", "4a", 0, 0.2923, 0.0147], ["Te", "4a", 0, 0.308, 0.3111], ["Te", "4a", 0, 0.3523, 0.6787], ["Te", "4a", 0, 0.5008, 0.4148]], "relaxed_in": "r²SCAN+rVV10", "starting_structure": "a calculated one from the Alexandria database"}, "ground_state": {"method": "r²SCAN+rVV10", "program": "our DFT code", "energy_above_hull_meV_per_atom": 16, "magnetic_order": "none"}, "run_times": {"this_property": ["Our DFT code, r²SCAN+rVV10 single point with Bader charges (18 atoms, 80 k-points): 31 s on 16 vCPUs (AMD EPYC)."]}}